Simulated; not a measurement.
{"material": "amorphous Zn₅₂Ga₂₄Al₁₇Zr₇ oxide", "nominal_atomic_percent": {"Al": 7.47, "Ga": 10.55, "O": 56.04, "Zn": 22.86, "Zr": 3.08}, "how_its_cells_were_made": "The learned potential PET-MAD-S 1.6 cooled 6 melts of about 100 atoms (starting temperature 3100 to 3600 K) at 67 to 80 K/ps, with its pressure corrected to DFT's, to 45% of their starting temperature, and then to 300 K in a few ps. VASP, in r²SCAN+rVV10 without spin, then relaxed each glass's atoms and volume at 0 K. Springs kept the hot anions from pairing. So fast a quench leaves more disorder than a real glass has, and the composition may really crystallise or unmix.", "cell": "Number 3 of 6. One cell's values scatter about the glass's.", "atoms_in_the_cell": {"Al": 7, "Ga": 11, "O": 56, "Zn": 23, "Zr": 3}, "structure": {"method": "A learned potential's quench, last relaxed in r²SCAN+rVV10 by our DFT code.", "cubic_cell_side_angstrom": 10.623, "positions_angstrom": {"Al": [[3.06, 3.88, 5.01], [7.69, 6.37, 5.18], [9.05, 0.56, 7.9], [10.24, 0.92, 4.56], [0.6, 8.05, 1.37], [3.73, 1.24, 8.09], [4.75, 1.91, 5.24]], "Ga": [[0.75, 5.38, 6.36], [8.48, 3.36, 6.29], [7.47, 1.23, 4.71], [0.01, 8.44, 7.3], [9.2, 2.23, 2.28], [6.31, 3.09, 8.81], [2.3, 9.24, 9.48], [1.83, 5.92, 3.44], [3.5, 7.2, 7.34], [6.34, 10.36, 8.58], [3.67, 0.73, 0.57]], "O": [[5.4, 1.3, 0.84], [1.39, 3.75, 5.51], [5.13, 6.38, 7.59], [7.39, 3.32, 10.31], [6.38, 2.74, 5.1], [10.11, 8.83, 2.42], [0.82, 0.81, 5.78], [8.37, 6.25, 9.51], [6.07, 5.89, 4.74], [7.46, 1.89, 2.82], [8.14, 1.49, 6.67], [4.55, 7.01, 1.59], [4.23, 3.49, 6.27], [0.26, 6.68, 0.39], [10.28, 1.62, 8.48], [1.24, 4.36, 2.59], [1.3, 9.53, 8.04], [6.86, 9.67, 1.73], [3.85, 0.76, 6.39], [8.32, 7.81, 4.42], [0.15, 6.64, 7.78], [9.39, 2.52, 4.68], [1.38, 9.39, 0.47], [7.14, 4.06, 7.47], [6.43, 4.65, 2.11], [3.46, 8.59, 6.18], [3.51, 0.03, 9.44], [2.42, 2.4, 8.24], [3.01, 7.53, 9.22], [6.18, 8.79, 9.6], [10.06, 4.12, 7.07], [7.87, 6.91, 6.83], [9.4, 1.21, 0.73], [6.04, 6.07, 10.24], [0.14, 1.32, 2.91], [6.42, 9.35, 7.03], [1.84, 7.48, 2.53], [2.13, 1.78, 0.75], [8.45, 4.8, 4.91], [0.64, 8.61, 5.61], [9.19, 4.11, 1.99], [10.41, 3.99, 9.99], [4.75, 3.93, 9.28], [4.01, 4.07, 1.42], [5.48, 1.42, 8.42], [2.35, 4.86, 9.81], [3.75, 10.24, 2.04], [5.68, 0.37, 4.53], [9.16, 9.47, 7.5], [3.4, 5.38, 4.14], [7.75, 7.05, 1.62], [8.75, 10.51, 4.55], [0.36, 6.04, 4.6], [3.59, 2.51, 3.98], [2.51, 5.68, 6.98], [7.86, 0.48, 9.26]], "Zn": [[0.58, 0.42, 1.25], [7.67, 0.29, 0.55], [8.21, 8.68, 2.67], [2.01, 9.97, 6.13], [8.08, 9.11, 5.91], [9.18, 2.48, 9.86], [10.27, 4.18, 4.01], [4.94, 9.72, 5.87], [5.84, 3.05, 1.26], [10.34, 7.96, 4.16], [5.04, 5.77, 3.09], [7.15, 3.9, 3.71], [9.49, 5.17, 8.54], [3.29, 4.18, 7.98], [1.47, 2.97, 9.86], [1.28, 6.4, 9.37], [5.66, 4.85, 6.35], [0.79, 2.34, 6.98], [3.42, 8.45, 2.08], [0.23, 4.84, 1.04], [2.64, 2.95, 2.31], [5.58, 0.24, 2.59], [6.15, 8.0, 0.81]], "Zr": [[7.83, 5.38, 0.69], [4.14, 5.39, 0.01], [6.78, 7.13, 8.49]]}}, "density": {"method": "The volume that VASP's r²SCAN+rVV10 gave after the learned potential's quench.", "known_error": "It was 4% from the measured density (root mean square) in 45 oxide glasses and dense films.", "g_per_cm3": 5.03}, "thermal_conductivity": {"method": "Calculated by the harmonic theory of Allen and Feldman, in r²SCAN+rVV10 without spin, by our plane-wave PAW DFT code. That relaxed the cell's atoms again at its volume, to 0.003 eV/Å, and found its force constants by perturbation theory, at 500 eV and Γ. They were interpolated to 4×4×4 wavevectors, with the long-ranged forces of the Born charges. A mode's diffusivity sums its couplings to the others by the heat flux, and we gave that sum's delta function a Gaussian's standard deviation of 1.1 meV, which is four spacings of the lower half of the modes. The modes have Bose–Einstein statistics, and the structure is frozen at every temperature. Anharmonicity, the long free paths of sound waves, any electrons' heat and a film's interfaces are left out.", "known_error": "It usually reads low, and it failed its check on films. For about 55 bulk oxide glasses at room temperature, it gave a median 0.8 of the measured value, and 0.65 to 1.1 for eight in ten. About a quarter of those were measured as diffusivities, which we multiplied by our own heat capacities. For 19 oxide and nitride films the median was 0.8 too, but that range was 0.5 to 1.6, and it predicted the changes between one laboratory's films no better than assuming none. In–Zn and In–Ga–Zn oxides read 0.45 to 0.75, and no oxide of Hf or Zr could be checked. Other temperatures are nearly unchecked, and the cold values can be much lower still, as Si₃N₄'s was at 100 K.", "at_300_k_w_per_m_k": 0.797, "along_x_y_and_z_at_300_k_w_per_m_k": [0.784, 0.778, 0.828], "by_temperature_w_per_m_k": {"100 K": 0.444, "150 K": 0.586, "200 K": 0.683, "250 K": 0.75, "300 K": 0.797, "400 K": 0.855, "500 K": 0.887, "600 K": 0.907}}, "dielectric_response": {"method": "Perturbation theory in r²SCAN+rVV10 by our DFT code, on a shifted 2×2×2 mesh, with the ions' part from the harmonic modes at Γ. One soft mode can dominate that part in a cell.", "known_error": "These weren't themselves checked against measurements. In 356 oxide cells both constants were a median 2% above those of a method in VASP, whose static constant erred by about 25% against measured oxides. That one was 1.6 to 1.8 times too high for five of nine films with much La or Zr, and only 0.4 to 0.6 of the four highest measured constants, those of Nb₂O₅, SrTa₂O₆, LaLuO₃ and a bismuth borate.", "electronic_dielectric_constant": 3.68, "static_dielectric_constant": 25.4, "mean_born_charges_e": {"Al": 2.71, "Ga": 2.85, "O": -2.02, "Zn": 2.13, "Zr": 4.65}}, "run_times": ["r²SCAN+rVV10 relaxation, perturbation theory with a field and Allen–Feldman sums in our DFT code (100 atoms): 616 s on 16 vCPUs (AMD EPYC)."]}